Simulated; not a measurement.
{"formula": "AsClF2", "space_group": "Ama2", "property": "band gap", "method": {"name": "HSE06, without phonons or spin–orbit coupling, but for the values that name the coupling", "program": "dft", "known_error": "In our tests on crystals of molecules or rare-gas atoms, HSE06's gap was 2 to 4.6 eV narrower than our G₀W₀'s and 3.8 narrower than one measured band gap, though 0.3 above one edge of absorption."}, "notes": ["Coordinates of k are in the reciprocal axes of the conventional cell."], "caution": "The crystal's structure or ground state is in some doubt; see the notes after the results.", "values": {"band_gap_eV": 5.59, "gap_type": "direct", "valence_top_at": "zone-boundary point k = (0, 1, 0)", "conduction_bottom_at": "zone-boundary point k = (0, 1, 0)", "least_direct_gap_eV": 5.59, "band_gap_with_spin_orbit_eV": 5.58}, "structure": {"cell": {"a": 7.56, "b": 10.17, "c": 4.093}, "sites": [["As", "4b", 0.25, 0.18, 0], ["Cl", "4b", 0.25, -0.03, -0.1097], ["F", "8c", 0.0838, 0.1726, 0.2967]], "relaxed_in": "r²SCAN+rVV10", "starting_structure": "a calculated one, made by putting other elements into a structure from the Materials Project or the Crystallography Open Database and relaxing it with the learned potential PET-OMat"}, "ground_state": {"method": "r²SCAN+rVV10", "program": "dft", "energy_above_hull_meV_per_atom": 33, "band_gap_eV": 4.67, "magnetic_order": "none"}, "notes_on_the_results": {"notes": ["The gap with spin–orbit coupling is HSE06's, less the 0.01 eV that the coupling takes from the gap in r²SCAN on this structure.", "The remaining notes are on the crystal's structure and ground state.", "The crystal's relaxation moved far from the starting structure."]}, "run_times": {"this_property": ["HSE06 single point with band energies (8 atoms, 45 k-points, bands at 5 k-points): 10 s on 16 vCPUs (Intel Xeon).", "r²SCAN single point, 2 runs (8 atoms): 9 s (72 k-points) and 19 s (240 k-points) on 4 vCPUs (Intel Xeon).", "r²SCAN single point with band energies, 2 runs (8 atoms, 72 k-points): 11 s (bands at 4 k-points) and 22 s (bands at 81 k-points) on 4 vCPUs (Intel Xeon).", "r²SCAN+SOC single point with band energies (8 atoms, 72 k-points, with a search for the band edges over many further k-points): 19 s on 16 vCPUs (Intel Xeon).", "Together these used 12 vCPU-minutes.", "Of these, the runs added for a study of the band edges with spin–orbit coupling (methods run: r²SCAN, r²SCAN+SOC) used 9.1 vCPU-minutes.", "A calculation may also rest on runs that weren't added for it."]}}